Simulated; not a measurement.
{"material": "GaN with B on 2.08% of the cation sites, stress-free", "series": ["Wurtzites with 1 B on cation sites, in a cell of 48 formula units, stress-free: the host changes", "GaN with n B on cation sites, in a cell of 48 formula units, stress-free: the number n changes"], "method": "Plane-wave PAW DFT in our DFT code, with static nuclei, in a neutral periodic cell of 48 formula units, Ga47BN48. Structures were searched with the learned potential PET-MAD, which also proposed the steps, and relaxed on r²SCAN+rVV10's forces at the k-point (¼, ¼, ¼). Values in r²SCAN, PBEsol and LDA are each relaxed again in that functional, on its own lattice, and HSE06's are single points on the r²SCAN+rVV10 structures. Energies, gaps and charges are taken on four k-points that include Γ, after a search for lower electronic states, which also tries spin in the main method, and in the others if the gap is narrow. A gap is between the last filled and the first empty level there, a defect's included. The smooth cutoff is centred at 570 eV, or 510 eV in HSE06. The cell's size and c/a are free, and it keeps its hexagonal shape. The cations are in one fixed quasi-random arrangement. Coordinations are Hoppe's effective ones, with their weighted bond lengths. The dopants' and vacancies' sites aren't searched again in the reversed state, so it can differ in energy. Uniform reversal is a climbing elastic band on which the columns of atoms along c are held in step. The atoms are otherwise free. A barrier is its top over the starting state. That top wasn't tested for a second unstable direction, so a lower way may lie beside it. The polarisation is half the charge that a reversal moves along c, by Berry phases. Those phases, and the images' and the reversed state's energies, are at (¼, ¼, ¼). The steepest slope is the field along c at which the band's own path would run downhill throughout. Nothing is relaxed in a field, so it only estimates the intrinsic coercive field. Real films switch by nuclei and moving walls, at lower fields. The free path holds no atoms, and its barrier depends on the cell's size. It was searched with PET-MAD, on which its way between the saddles rests. The other methods have only the saddle that is highest in the main one.", "known_errors": ["The checks against measurements give mean differences, for r²SCAN+rVV10 unless another method is named. Our marks were set beforehand. A value's is in brackets, and changes between compositions or stresses have to be within 50% of their size, with 80% going the right way.", "The polarisation, against the remanent one of AlScN, AlBN, AlYN, AlGdN, GaScN and ZnMgO films: 7% off on 15 values (mark 10%); the changes are 37% off; 6 of 6 go the right way. This met our marks.", "The steepest slope of a uniform reversal's energy against its polarisation, in stress-free cells, against alloy films' coercive fields: 4.0 times as large on 9 values (mark 50%). This missed our marks. In clamped AlScN it's 6 times. Films switch by nuclei and moving walls.", "That slope's relative changes, against those of coercive fields: the changes are 39% off; 12 of 14 go the right way. This met our marks.", "Barriers have no measured values. Other dopants weren't checked, nor the effects of vacancies.", "VASP's r²SCAN+rVV10 differs by 1% on 6 barriers (of 228 meV per formula unit on average).", "In undoped crystals, on 24 barriers (of 409 meV per formula unit on average), the differences from the RPA are 3% for r²SCAN+rVV10, 4% for r²SCAN, 8% for PBEsol, 4% for LDA and 2% for HSE06.", "The free path is searched twice, the second time harder, and the lower sound one is kept. ", "Our DFT code warns that the Berry phases' mesh is coarse, but 2×2×4 k-points changed 7 polarisations by 0.2% at most.", "Another quasi-random arrangement of the dopants changed 12 uniform barriers by 4% on average, and 19 meV per formula unit at most."], "starting_state": {"r²SCAN+rVV10": {"a_A": 3.164, "c_A": 5.154, "c_over_a": 1.629, "mean_u": 0.3767, "least_and_most_buckling_of_a_column_A": [0.61, 0.78], "volume_per_cation_site_A3": 22.34, "by_element": {"Ga": {"coordination": 4.0, "bond_A": 1.942, "bader_charge_e": 1.67}, "B": {"coordination": 4.0, "bond_A": 1.661, "bader_charge_e": 2.2}, "N": {"coordination": 3.9, "bond_A": 1.93, "bader_charge_e": -1.68}}}, "gap_eV": {"r²SCAN+rVV10": 2.42, "HSE06": 3.32}}, "uniform_reversal": {"by the layered hexagonal structure": {"motion": "Each buckled layer flattens, and buckles the other way.", "barrier_meV_per_formula_unit": {"r²SCAN+rVV10": 481.3, "r²SCAN": 483.8, "PBEsol": 460.6, "LDA": 480.4, "HSE06": 479.5}, "polarisation_uC_per_cm2": {"r²SCAN+rVV10": 135.3, "r²SCAN": 134.7, "PBEsol": 134.9, "LDA": 137.7}, "steepest_slope_as_a_field_there_and_back_MV_per_cm": {"r²SCAN+rVV10": [37.6, 37.6], "r²SCAN": [37.7, 37.7], "PBEsol": [36.3, 36.2], "LDA": [38.5, 38.5]}, "reversed_state's_energy_meV_per_formula_unit": {"r²SCAN+rVV10": 0.0, "r²SCAN": 0.0, "PBEsol": 0.0, "LDA": 0.0}, "r²SCAN+rVV10": {"anions'_mean_travel_against_the_cations_A": 1.271, "effective_charge_of_an_anion_over_that_travel_e": -2.97, "images": {"charge_switched_uC_per_cm2": [0.0, 5.7, 15.3, 31.7, 58.5, 93.9, 135.3, 176.6, 212.1, 239.0, 255.4, 264.9, 270.6], "energy_meV_per_formula_unit": [0.0, 19.2, 69.3, 153.7, 288.0, 423.4, 482.1, 423.8, 288.3, 153.5, 68.9, 19.1, 0.0], "largest_force_left_eV_per_A": 0.05}}, "top": {"r²SCAN+rVV10": {"a_A": 3.276, "c_A": 4.774, "c_over_a": 1.457, "mean_u": 0.5, "least_and_most_buckling_of_a_column_A": [0.0, 0.0], "volume_per_cation_site_A3": 22.19, "by_element": {"Ga": {"coordination": 3.4, "bond_A": 1.924, "bader_charge_e": 1.7}, "B": {"coordination": 3.0, "bond_A": 1.525, "bader_charge_e": 2.26}, "N": {"coordination": 3.3, "bond_A": 1.898, "bader_charge_e": -1.72}}}, "gap_eV": {"r²SCAN+rVV10": 2.0, "HSE06": 2.84}}}}, "lowest_free_path_found": {"search": "PET-MAD relaxed 10 paths, towards 1 reversed state. The one that was kept, by its r²SCAN+rVV10 top, began as the route by the layered hexagonal structure, taken by single columns. It has 22 high summits in PET-MAD, of which r²SCAN+rVV10 refined 1.", "barrier_meV_per_formula_unit": {"r²SCAN+rVV10": 120.1, "r²SCAN": 113.8, "PBEsol": 112.9, "LDA": 120.8, "HSE06": 110.1}, "r²SCAN+rVV10": {"barrier_eV_per_cell": 5.76, "barrier_over_the_lowest_uniform_one": 0.25, "columns_at_the_top": {"under a fifth of the way": 10, "on their way": 1, "over four fifths of the way": 13}}, "top": {"r²SCAN+rVV10": {"a_A": 3.177, "c_A": 5.239, "c_over_a": 1.649, "mean_u": 0.5176, "least_and_most_buckling_of_a_column_A": [-0.81, 0.68], "volume_per_cation_site_A3": 22.9, "by_element": {"Ga": {"coordination": 3.9, "bond_A": 1.939, "bader_charge_e": 1.67}, "B": {"coordination": 4.0, "bond_A": 1.659, "bader_charge_e": 2.2}, "N": {"coordination": 3.9, "bond_A": 1.927, "bader_charge_e": -1.68}}}, "gap_eV": {"r²SCAN+rVV10": 2.26, "HSE06": 3.15}}}, "changes": {"from": "GaN, stress-free", "the barrier to uniform reversal by the layered hexagonal structure, in meV per formula unit": {"r²SCAN+rVV10": -8.9, "r²SCAN": -11.6, "PBEsol": -7.5, "LDA": -6.6, "HSE06": -10.2, "methods_agree_on_the_sign": "yes"}, "the barrier on the lowest free path found, in meV per formula unit": {"r²SCAN+rVV10": -6.1, "r²SCAN": -6.2, "PBEsol": -5.6, "LDA": -5.8, "HSE06": -6.3, "methods_agree_on_the_sign": "yes"}, "the polarisation that reverses by the layered hexagonal structure, in μC/cm²": {"r²SCAN+rVV10": 1.1, "r²SCAN": 1.2, "PBEsol": 1.2, "LDA": 1.1, "methods_agree_on_the_sign": "yes"}}, "r²SCAN+rVV10_structure_at_the_top_by_the_layered_hexagonal_structure": {"cell_A": [[9.829, 0.0, 0.0], [0.0, 11.349, 0.0], [0.0, 0.0, 9.548]], "fractional_positions": {"Ga": "0.9974 0.9998 0.9693; 0.1649 0.2514 0.9691; 0.0000 0.1664 0.2267; 0.1673 0.4153 0.2244; 0.0113 0.0002 0.4691; 0.1738 0.2395 0.4692; 0.0000 0.1664 0.7117; 0.1673 0.4153 0.7139; 0.9998 0.5003 0.9692; 0.1655 0.7484 0.9692; 0.0010 0.6676 0.2248; 0.1695 0.9184 0.2110; 0.0034 0.5003 0.4691; 0.1738 0.7601 0.4691; 0.0011 0.6676 0.7135; 0.1695 0.9185 0.7272; 0.3333 0.9996 0.9692; 0.5018 0.2514 0.9692; 0.3333 0.1634 0.2086; 0.4993 0.4153 0.2243; 0.4929 0.2396 0.4692; 0.3333 0.1635 0.7298; 0.4993 0.4153 0.7140; 0.3334 0.4997 0.9691; 0.5012 0.7484 0.9692; 0.3333 0.6668 0.2245; 0.4971 0.9185 0.2110; 0.3333 0.4990 0.4692; 0.4929 0.7601 0.4692; 0.3333 0.6668 0.7138; 0.4971 0.9185 0.7273; 0.6693 0.9998 0.9690; 0.8333 0.2495 0.9692; 0.6666 0.1664 0.2266; 0.8333 0.4176 0.2217; 0.6554 0.0003 0.4693; 0.8333 0.2520 0.4691; 0.6666 0.1664 0.7118; 0.8333 0.4175 0.7166; 0.6669 0.5004 0.9692; 0.8334 0.7510 0.9691; 0.6656 0.6677 0.2249; 0.8333 0.9166 0.2325; 0.6633 0.5003 0.4692; 0.8334 0.7491 0.4692; 0.6655 0.6677 0.7135; 0.8333 0.9166 0.7059", "B": "0.3335 0.9999 0.4691", "N": "0.0018 0.9990 0.2324; 0.1685 0.2481 0.2276; 0.9988 0.1679 0.4692; 0.1700 0.4110 0.4692; 0.0018 0.9990 0.7059; 0.1685 0.2481 0.7107; 0.0009 0.1654 0.9691; 0.1652 0.4167 0.9691; 0.0011 0.5003 0.2248; 0.1674 0.7523 0.2277; 0.0043 0.6708 0.4693; 0.1988 0.9328 0.4689; 0.0010 0.5003 0.7135; 0.1675 0.7523 0.7106; 0.0000 0.6660 0.9690; 0.1602 0.9140 0.9694; 0.3333 0.9998 0.1845; 0.4982 0.2482 0.2276; 0.3333 0.1340 0.4692; 0.4967 0.4110 0.4693; 0.3333 0.9998 0.7539; 0.4982 0.2482 0.7109; 0.3333 0.1727 0.9692; 0.5015 0.4167 0.9691; 0.3333 0.5000 0.2157; 0.4992 0.7524 0.2279; 0.3333 0.6652 0.4690; 0.4679 0.9328 0.4694; 0.3333 0.5001 0.7226; 0.4992 0.7523 0.7104; 0.3333 0.6677 0.9693; 0.5064 0.9140 0.9689; 0.6648 0.9990 0.2324; 0.8333 0.2502 0.2160; 0.6677 0.1679 0.4692; 0.8333 0.4187 0.4689; 0.6649 0.9990 0.7060; 0.8333 0.2502 0.7223; 0.6658 0.1654 0.9692; 0.8333 0.4172 0.9694; 0.6656 0.5004 0.2249; 0.8334 0.7499 0.2177; 0.6623 0.6708 0.4692; 0.8333 0.9169 0.4691; 0.6657 0.5003 0.7135; 0.8333 0.7499 0.7207; 0.6667 0.6661 0.9691; 0.8333 0.9179 0.9692"}}, "run_times": ["one route's r²SCAN+rVV10 relaxations and elastic bands in our DFT code, with starts and steps from PET-MAD (96 atoms): 700 s on 4 vCPUs (AMD EPYC).", "a search for paths with PET-MAD, and its r²SCAN+rVV10 saddles in our DFT code (96 atoms): 3,011 s on 8 vCPUs (AMD EPYC).", "a search for paths with PET-MAD, and its r²SCAN+rVV10 saddles in our DFT code (96 atoms): 3,360 s on 16 vCPUs (AMD EPYC).", "r²SCAN+rVV10 single points in our DFT code, with a search for lower electronic states and Bader charges (96 atoms): 378 s on 8 vCPUs (AMD EPYC).", "the phases, bands and saddle relaxed again in r²SCAN, in our DFT code, with steps from PET-MAD (96 atoms): 708 s on 8 vCPUs (AMD EPYC).", "r²SCAN single points in our DFT code, with a search for lower electronic states (96 atoms): 47 s on 16 vCPUs (AMD EPYC).", "the phases, bands and saddle relaxed again in PBEsol, in our DFT code, with steps from PET-MAD (96 atoms): 478 s on 4 vCPUs (AMD EPYC).", "PBEsol single points in our DFT code, with a search for lower electronic states (96 atoms): 93 s on 16 vCPUs (AMD EPYC).", "the phases, bands and saddle relaxed again in LDA, in our DFT code, with steps from PET-MAD (96 atoms): 404 s on 4 vCPUs (AMD EPYC).", "LDA single points in our DFT code, with a search for lower electronic states (96 atoms): 36 s on 16 vCPUs (AMD EPYC).", "HSE06 single points in our DFT code, with a search for lower electronic states (96 atoms): 58 s on one H100.", "r²SCAN+rVV10 single points in our DFT code, with a search for lower electronic states and Berry phases (96 atoms): 125 s on 8 vCPUs (AMD EPYC).", "r²SCAN single points in our DFT code, with a search for lower electronic states and Berry phases (96 atoms): 69 s on 16 vCPUs (AMD EPYC).", "PBEsol single points in our DFT code, with a search for lower electronic states and Berry phases (96 atoms): 61 s on 16 vCPUs (AMD EPYC).", "LDA single points in our DFT code, with a search for lower electronic states and Berry phases (96 atoms): 59 s on 16 vCPUs (AMD EPYC)."]}